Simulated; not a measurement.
{"formula": "Rb2KNpO5", "space_group": "Immm", "property": "relaxed structure and formation energy", "method": {"name": "r²SCAN", "program": "dft", "known_error": "On compounds of Pa to Cm in our tests, with or without rVV10, it missed over 50 measured formation enthalpies by 0.07 to 0.08 eV per atom and 147 volumes by 2.2% on average."}, "notes": ["A learned potential took the relaxation's first steps, and DFT finished it. No distortion of lower symmetry was looked for, except any that an order of spins or orbitals brings, so the crystal may be unstable against one.", "The values with spin–orbit coupling rest on a further run, with no atom moved. All the others leave it out. With Pa to Cm we haven't tested the coupling's effect on the formation energy against measurement, and it can differ much between functionals and between programs.", "The hull is built from a list of measured and predicted phases of these elements, in the same method. Most of those were relaxed by a learned potential and then loosely by DFT, which in a few left the potential's cell as it was.", "In our tests the cohesive energies of Th to Cm missed by up to 1 eV per atom.", "A label such as O1 counts that element's sites, in the structure's order.", "The formation energy is relative to bcc Rb, bcc K, α-Np and O₂ molecules.", "Our list of phases has no other structure of this formula, so none was compared.", "Neptunium has no stable isotope, so this crystal is radioactive.", "Where empty 5f levels set the gap, that in r²SCAN can be far narrower than a hybrid functional's, and we haven't tested it against measurement.", "With spin–orbit coupling a gap in r²SCAN is usually too narrow, so it needn't be nearer the real one than the gap without."], "structure": {"cell": {"a": 4.324, "b": 6.222, "c": 13.013}, "sites": [["Rb", "4i", 0, 0, 0.276], ["K", "2b", 0, 0.5, 0.5], ["Np", "2d", 0.5, 0, 0.5], ["O", "2c", 0.5, 0.5, 0], ["O", "8l", 0, 0.2803, 0.1066]], "relaxed_in": "r²SCAN", "before_relaxation": {"source": "a calculated one from the Alexandria database", "space_group": "Immm", "cell": {"a": 4.347, "b": 6.357, "c": 13.152}, "sites": [["Rb", "4i", 0, 0, 0.2753], ["K", "2b", 0, 0.5, 0.5], ["Np", "2d", 0.5, 0, 0.5], ["O", "2c", 0.5, 0.5, 0], ["O", "8l", 0, 0.283, 0.107]]}}, "values": {"formation_energy_eV_per_atom": -2.384, "energy_above_hull_meV_per_atom": 14, "cohesive_energy_eV_per_atom": 4.71, "band_gap_eV": 1.31, "gap_is_direct": false, "least_direct_gap_eV": 1.34, "density_g_per_cm3": 5.0, "volume_Å3_per_atom": 19.45, "magnetic_order": "none", "formation_energy_with_spin_orbit_eV_per_atom": -2.425, "band_gap_with_spin_orbit_eV": 0.93, "least_direct_gap_with_spin_orbit_eV": 1.01, "dimensions_of_bonding": 3, "is_polar": false, "nearest_neighbours_Å": {"Np–O": 1.95, "Rb–O": 2.81, "K–O": 3.11}, "neighbours": {"Rb": "7 O (2 at 2.81, 1 at 2.92 and 4 at 2.98 Å)", "K": "10 O at 3.11 Å", "Np": "6 O (4 at 1.95 and 2 at 2.16 Å) [NpO₆ octahedron, uneven bonds]", "O1": "2 Np at 2.16 Å (180° apart), 2 Rb at 2.92 Å and 2 K at 3.11 Å", "O2": "1 Np at 1.95 Å, 3 Rb (1 at 2.81 and 2 at 2.98 Å) and 2 K at 3.11 Å"}, "shortest_distances_of_other_pairs_Å": {"Rb–Np": 3.63, "K–Np": 3.79, "Rb–Rb": 3.85}, "lowest_mixture_of_other_formulas": [{"formula": "RbK2NpO5", "space_group": "Immm", "share_of_atoms": 0.5, "formation_energy_eV_per_atom": -2.419, "structure_is_from": "Alexandria"}, {"formula": "Rb2NpO4", "space_group": "I4/mmm", "share_of_atoms": 0.292, "formation_energy_eV_per_atom": -2.708, "structure_is_from": "the Materials Project"}, {"formula": "Rb5NpO6", "space_group": "C2/m", "share_of_atoms": 0.167, "formation_energy_eV_per_atom": -2.163, "structure_is_by_analogy": true}, {"formula": "RbO2", "space_group": "Immm", "share_of_atoms": 0.042, "formation_energy_eV_per_atom": -0.936, "structure_is_by_analogy": true}], "energy_above_that_mixture_meV_per_atom": 14}, "notes_on_the_results": {"notes": ["Through its 6 O, Np shares corners with 2 Np (Np–O–Np 180°). That count leaves out Rb and K.", "The relaxed crystal is itself among the listed phases, one from Alexandria.", "No moments survive from a start with parallel spins.", "The band gap is indirect, from a point near k = (0, 0.33, 1) to the zone-boundary point k = (0.5, 0, 0.5). The least direct gap lies at a point near k = (0, 0.33, 1). Here k is in the reciprocal axes of the conventional cell."]}, "run_times": {"relaxation_and_ground_state": ["The learned potential PET-OMat, first guess at the structure, which DFT may not use (9 atoms): 7 s on 4 vCPUs (AMD EPYC).", "r²SCAN single point, 3 runs (9 atoms): from 6 s (48 k-points) to 23 s (48 k-points, spin-polarised) on 4 vCPUs (Intel Xeon), summing to 42 s.", "r²SCAN single point (9 atoms, 48 k-points, spin-polarised): 27 s on 16 vCPUs (Intel Xeon).", "r²SCAN relaxation (9 atoms, 48 k-points, 6 steps): 32 s on 4 vCPUs (Intel Xeon).", "r²SCAN single point with band energies, 3 runs (9 atoms, 48 k-points): from 9 s (bands at 22 k-points) to 13 s (bands at 79 k-points) on 4 vCPUs (Intel Xeon), summing to 32 s.", "r²SCAN+SOC single point with band energies (9 atoms, 48 k-points, bands at 10 k-points): 40 s on 4 vCPUs (Intel Xeon).", "r²SCAN+SOC single point with band energies (9 atoms, 48 k-points, with a search for the band edges over many further k-points): 1.9 min on 16 vCPUs (Intel Xeon).", "Together these used 47 vCPU-minutes."]}}